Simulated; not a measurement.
{"material": "amorphous In₃₅Sn₃₄Zn₃₁ oxide", "family": "amorphous oxide semiconductors", "design": {"base": "In", "second": "Sn", "second_percent": 34, "third": "Zn", "third_percent": 31, "fourth": null, "fourth_percent": 0}, "nominal_atomic_percent": {"In": 13.92, "O": 60.24, "Sn": 13.52, "Zn": 12.33}, "method": "One cell of this glass, which learned potentials quenched from the melt and DFT then relaxed. One cell's values scatter about the glass's. Springs kept the hot anions from pairing. So fast a quench leaves more disorder than a real glass has, and the composition may really crystallise or unmix. VASP then calculated the cells in r²SCAN+rVV10 at one k-point, without spin. A cell counts as relaxed if no force is over 0.15 eV/Å. A learned potential proposes how the ions follow a strain or a field, and directions in which it slides are pinned. That can leave one cell's modulus a fifth too high. The moduli are Voigt's averages, an upper bound. Neighbours are counted within 1.32 times the cation's usual distance to its three nearest anions, and their means are over the cations. The mean bond length averages each kind of bond's median. The formation energy is from the elements' crystals and molecules, whose runs had their own cutoff and k-meshes, with no correction. The electrons' responses are plain r²SCAN's. ε∞ is from our DFT code, by perturbation theory on a 3×3×3 mesh, with the cells as VASP had relaxed them. The ions' part of κ is VASP's, with Born charges from a finite field at one k-point. The spectrum is VASP's, of independent electrons on a 3×3×3 mesh, with the empty bands raised by HSE06's shift. Tauc's line is fitted where α is 30,000 to 200,000 per cm, and no gap is given where it ends well below the cells' lowest transitions. The index is at 633 nm, from our DFT code's ε∞, with that spectrum's dispersion.", "check_against_measurements": {"summary": "Against measurements on dense films and bulk glasses of oxides and oxynitrides, this method's mean error, and its root-mean-square error in a change, were: density 1% low and 5% (45 cases); Young's modulus 18% low and 21% (29 cases); index 1% high and 3% (34 cases); dielectric constant κ 3% low and 37% (76 cases); Tauc gap 13% low and 23% (31 cases, and 1 with no value). Over amorphous materials of all sorts, they were 1% high and 2% for 50 bond lengths, and 1% high and 13% for 53 coordination numbers. No formation energy or thermal conductivity was compared. Those cases had ε∞ from VASP's finite field at one k-point, so the index and κ with our DFT code's ε∞ haven't been compared with measurements.", "properties": {"density": {"bar": "met", "least_change_taken_as_resolved": "12%"}, "Young's modulus": {"bar": "missed, with an error in a change of 21% (23% among films), against a bar of 11% and 64% for predicting no change", "least_change_taken_as_resolved": "26%"}, "refractive index": {"bar": "missed, with an error in a change of 4.1% among films, against a bar of 3.5% and 19% for predicting no change", "least_change_taken_as_resolved": "7%"}, "dielectric constant κ": {"bar": "missed, with an error in a change of 37% (45% among films), against a bar of 15% and 90% for predicting no change", "least_change_taken_as_resolved": "57%"}, "mean bond length": {"bar": "missed, with an error in a change of 2.7% among films, against a bar of 2% and 22% for predicting no change", "least_change_taken_as_resolved": "4%"}, "mean coordination number": {"bar": "missed, with an error in a change of 13% (15% among films), against a bar of 10% and 69% for predicting no change", "least_change_taken_as_resolved": "17%"}}}, "atoms_in_the_cell": {"In": 14, "O": 59, "Sn": 13, "Zn": 12}, "density_g_per_cm3": 6.342, "youngs_modulus_gpa": 100.138, "mean_coordination": 5.103, "mean_bond_length_angstrom": 2.076, "formation_energy_ev_per_atom": -1.707, "static_dielectric_constant": 13.885, "refractive_index": 2.159, "bulk_modulus_gpa": 111.757, "shear_modulus_gpa": 37.07, "electronic_dielectric_constant": 4.36, "hse06_gap_between_levels_at_gamma_ev": 2.099, "failures": [], "structure_from_the_learned_potential": {"cubic_cell_side_angstrom": 10.865, "positions_angstrom": {"In": [[6.449, 2.226, 0.525], [3.419, 6.416, 10.323], [2.209, 1.31, 6.872], [1.705, 10.294, 3.478], [3.557, 10.356, 0.027], [8.171, 2.723, 8.746], [9.33, 8.071, 9.032], [3.779, 3.063, 9.442], [7.404, 8.709, 6.174], [6.897, 6.826, 2.849], [7.042, 5.92, 8.476], [5.727, 0.822, 8.073], [3.833, 9.591, 5.777], [7.644, 1.21, 5.119]], "O": [[8.883, 3.03, 5.239], [3.394, 8.144, 4.1], [5.561, 5.349, 3.962], [3.55, 4.448, 0.348], [8.7, 10.25, 5.713], [0.148, 4.823, 7.137], [0.123, 6.064, 1.514], [5.117, 6.544, 1.652], [4.172, 7.772, 6.837], [1.945, 3.144, 5.97], [0.281, 4.005, 3.973], [3.153, 0.452, 4.927], [3.331, 8.479, 9.505], [2.597, 5.225, 2.698], [6.163, 5.854, 6.506], [2.63, 10.212, 7.442], [8.545, 6.246, 1.805], [2.63, 10.832, 1.827], [1.294, 2.577, 1.253], [6.179, 2.752, 5.333], [8.242, 5.748, 4.405], [9.41, 3.823, 2.095], [4.051, 1.915, 7.662], [9.824, 1.502, 9.163], [0.169, 6.84, 4.329], [4.923, 9.464, 1.487], [9.012, 0.799, 3.316], [1.526, 10.554, 10.076], [1.398, 7.541, 7.144], [10.852, 1.351, 6.532], [5.325, 6.668, 9.422], [7.956, 3.644, 10.563], [0.56, 7.618, 9.76], [9.493, 8.981, 0.125], [1.729, 2.403, 9.015], [0.739, 1.287, 3.862], [7.473, 0.419, 0.754], [3.75, 2.911, 3.234], [0.066, 4.181, 10.498], [0.722, 9.587, 5.155], [4.172, 1.589, 0.188], [10.844, 9.295, 2.369], [2.756, 5.066, 8.769], [6.168, 3.581, 1.951], [7.957, 4.334, 7.491], [9.044, 7.448, 6.711], [8.691, 6.24, 9.725], [7.199, 8.174, 8.285], [10.475, 9.453, 7.889], [5.937, 0.262, 4.359], [6.037, 2.487, 9.339], [6.166, 8.053, 4.557], [2.375, 7.651, 1.012], [5.632, 9.885, 6.938], [7.529, 8.953, 2.189], [2.994, 5.635, 5.353], [5.447, 10.137, 9.658], [10.236, 0.937, 1.021], [7.703, 1.147, 7.409]], "Sn": [[0.548, 1.508, 10.365], [9.881, 5.508, 3.264], [4.552, 4.634, 2.238], [9.049, 10.286, 1.692], [7.262, 4.393, 5.549], [0.374, 8.011, 0.869], [10.79, 3.293, 5.893], [9.233, 4.985, 0.345], [10.493, 2.24, 2.568], [10.746, 8.016, 5.974], [4.746, 6.621, 5.293], [1.524, 9.031, 8.606], [5.154, 8.476, 8.493]], "Zn": [[9.544, 0.294, 7.627], [2.08, 5.698, 7.043], [6.508, 9.669, 0.414], [2.428, 3.914, 4.294], [6.027, 9.807, 3.103], [3.891, 7.986, 2.168], [2.035, 6.672, 3.882], [1.532, 4.573, 1.07], [0.875, 4.246, 8.809], [10.306, 0.197, 4.919], [4.691, 1.747, 4.454], [3.051, 1.834, 1.804]]}}, "structure_relaxed_by_dft": {"cubic_cell_side_angstrom": 10.851, "positions_angstrom": {"In": [[6.377, 2.247, 0.459], [3.5, 6.359, 10.225], [2.202, 1.231, 6.705], [1.783, 10.154, 3.417], [3.67, 10.366, 10.814], [8.164, 2.733, 8.651], [9.163, 8.161, 9.065], [3.73, 3.086, 9.433], [7.342, 8.741, 6.071], [7.086, 7.018, 2.924], [7.033, 5.936, 8.423], [5.678, 0.949, 7.849], [3.871, 9.485, 5.606], [7.641, 1.123, 5.049]], "O": [[8.828, 2.998, 5.206], [3.091, 8.358, 3.837], [5.528, 4.98, 4.202], [3.667, 4.469, 0.379], [8.709, 10.227, 5.695], [0.112, 4.752, 7.242], [0.543, 6.172, 2.141], [5.318, 6.512, 1.943], [4.113, 7.722, 6.785], [1.929, 3.145, 5.965], [0.266, 3.884, 3.992], [3.161, 0.423, 4.889], [3.3, 8.49, 9.451], [2.778, 5.157, 2.78], [5.964, 5.519, 6.694], [2.567, 10.116, 7.297], [8.795, 6.399, 1.813], [2.797, 10.736, 1.797], [1.22, 2.599, 1.195], [6.124, 2.541, 5.552], [8.15, 5.681, 4.367], [9.45, 3.881, 2.084], [3.903, 1.897, 7.694], [9.856, 1.549, 9.082], [0.149, 6.639, 4.65], [5.158, 9.303, 1.153], [9.032, 0.838, 3.317], [1.599, 10.573, 10.028], [1.277, 7.464, 7.329], [10.842, 1.315, 6.441], [5.353, 6.75, 9.421], [8.099, 3.499, 10.551], [0.313, 7.905, 9.945], [8.578, 9.296, 10.743], [1.656, 2.531, 9.162], [0.818, 1.169, 3.702], [7.162, 0.425, 1.137], [3.802, 2.821, 3.194], [0.212, 4.91, 10.669], [0.634, 9.475, 5.036], [4.181, 1.632, 0.178], [10.827, 9.287, 2.104], [2.76, 5.051, 8.745], [6.324, 3.622, 1.909], [8.054, 4.364, 7.426], [8.94, 7.454, 6.731], [8.568, 6.277, 9.758], [7.096, 8.194, 8.185], [10.434, 9.449, 7.888], [5.933, 0.174, 4.238], [6.02, 2.573, 9.244], [6.017, 7.824, 4.685], [2.598, 7.517, 0.94], [5.579, 9.91, 6.799], [7.749, 9.03, 2.755], [2.897, 5.686, 5.345], [5.39, 10.266, 9.444], [10.103, 0.943, 0.969], [7.71, 1.1, 7.406]], "Sn": [[0.534, 1.41, 10.344], [9.9, 5.466, 3.386], [4.686, 4.582, 2.315], [8.971, 10.257, 1.697], [7.164, 4.275, 5.534], [0.635, 7.786, 1.015], [10.743, 3.284, 5.938], [9.133, 5.006, 0.366], [10.471, 2.228, 2.558], [10.686, 8.012, 6.075], [4.749, 6.379, 5.417], [1.5, 9.053, 8.61], [5.081, 8.524, 8.389]], "Zn": [[9.522, 0.287, 7.57], [1.98, 5.638, 7.031], [6.709, 9.698, 10.779], [2.479, 3.861, 4.296], [6.094, 10.22, 2.588], [4.09, 8.012, 2.149], [1.958, 6.667, 3.807], [1.666, 4.59, 1.193], [0.816, 4.308, 8.974], [10.326, 0.168, 4.832], [4.697, 1.667, 4.439], [2.99, 1.804, 1.784]]}}, "run_times": ["r²SCAN response to a field in our DFT code, 4 runs (98 to 103 atoms): 31 to 34 s each on one H100."]}